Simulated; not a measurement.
{"formula": "C6H4O2NI", "space_group": "P2_1", "property": "effective masses", "method": {"name": "r²SCAN+rVV10 without spin–orbit coupling or phonons, as the bare bands' conductivity masses, averaged over each edge's carriers at 300 K", "program": "The DFT code and BoltzTraP2 26.3.1"}, "notes": ["A carrier's mass is the harmonic mean over directions.", "The distance to the next band is the least at one k-point, among the states within 0.1 eV of the edge.", "Spin–orbit coupling on its heavy atoms can change the masses markedly.", "Values are capped at 50 mₑ. A heavier mass is only rough, and the interpolation's noise can make it far too light.", "Coordinates of k are in the reciprocal axes of the conventional cell.", "The remaining notes are on the crystal's structure and ground state.", "In a crystal of molecules, the gap in r²SCAN+rVV10 was typically 35 to 45% narrower than by G₀W₀ in our tests.", "With spin–orbit coupling a gap in r²SCAN+rVV10 is usually too narrow, so it needn't be nearer the real one than the gap without."], "structure": {"cell": {"a": 5.912, "b": 5.145, "c": 11.749, "beta": 105.06}, "sites": [["C", "2a", 0.0003, 0, 0.3106], ["C", "2a", 0.0768, 0.7926, 0.2553], ["C", "2a", 0.0859, 0.1694, 0.8352], ["C", "2a", 0.232, 0.5823, 0.7231], ["C", "2a", 0.319, 0.2451, 0.8715], ["C", "2a", 0.3903, 0.4537, 0.8144], ["H", "2a", 0.2563, 0.7263, 0.2796], ["H", "2a", 0.2897, 0.7454, 0.6795], ["H", "2a", 0.4404, 0.1448, 0.9426], ["H", "2a", 0.4303, 0.0207, 0.1574], ["O", "2a", 0.1481, 0.84, 0.9729], ["O", "2a", 0.2033, 0.3932, 0.1379], ["N", "2a", 0.0045, 0.9525, 0.8943], ["I", "2a", 0.2451, 0.1964, 0.4443]], "relaxed_in": "r²SCAN+rVV10", "starting_structure": "a measured one from the Crystallography Open Database"}, "values": {"electron_mass_mₑ": 3.5, "electron_masses_by_direction_mₑ": {"along b": 1.6, "along a": 4.6, "normal to the ab plane": "over 50"}, "electron_density_of_states_mass_mₑ": 6.6, "effective_density_of_conduction_states_at_300_K_per_cm3": 4.2e+20, "conduction_bottom_at": "near k = (0.5, 0.46, −0.04)", "distance_to_the_next_conduction_band_eV": 0.0, "hole_mass_mₑ": 4.3, "hole_masses_by_direction_mₑ": {"along b": 1.9, "along a": 6.2, "normal to the ab plane": "over 50"}, "hole_density_of_states_mass_mₑ": 8.6, "effective_density_of_valence_states_at_300_K_per_cm3": 6.3e+20, "valence_top_at": "near k = (0.5, 0.46, −0.04)", "distance_to_the_next_valence_band_eV": 0.0}, "ground_state": {"method": "r²SCAN+rVV10", "program": "dft", "energy_above_hull_meV_per_atom": 500, "magnetic_order": "none"}, "notes_on_the_results": {"notes": ["Electrons, whose edge lies at a point near k = (0.5, 0.46, −0.04): 1.58 mₑ along b, 4.59 along a and 310 normal to the ab plane, with a harmonic mean of 3.50. Their density-of-states mass, with all bands and valleys, is 6.55 mₑ. Two bands meet at the edge, to within 5 meV.", "Holes, whose edge lies at a point near k = (0.5, 0.46, −0.04): 1.92 mₑ along b, 6.18 along a and 110 normal to the ab plane, with a harmonic mean of 4.35. Their density-of-states mass, with all bands and valleys, is 8.55 mₑ. At the edge's own wavevector, the next band lies 0.08 eV lower. Among the states within 0.1 eV of the edge, that vertical distance falls to zero.", "The remaining notes are on the crystal's structure and ground state.", "Another structure of this formula, a measured one (COD 4317752) in space group P2_1/c, made of separate C₆H₄O₂NI molecules whose atoms are bonded differently, lies 231 meV per atom below the crystal."], "on_the_method": {"known_error": "We have no test on crystals of molecules or on bands as narrow as its electrons' and holes', whose masses depend strongly on the functional, and whose real carriers often hop as small polarons."}}, "run_times": {"this_property": ["r²SCAN+rVV10 single point with band energies, 6 runs (28 atoms, 32 k-points): from 12 s (bands at 48 k-points) to 73 s (bands at 320 k-points) on 16 vCPUs, summing to 4.0 min.", "r²SCAN+rVV10 single point with band energies (28 atoms, 32 k-points, bands at 1 k-point): 15 s on 4 vCPUs (Intel Xeon).", "BoltzTraP2, band interpolation and Boltzmann transport (28 atoms, 4 bands, 797 irreducible k-points): 27 s on 4 vCPUs (AMD EPYC).", "Together these used 66 vCPU-minutes."]}}